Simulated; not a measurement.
{"formula": "Cs2PbI3Cl", "space_group": "Immm", "property": "relaxed structure and formation energy", "method": {"name": "r²SCAN+rVV10", "program": "dft"}, "notes": ["A learned potential took the relaxation's first steps, and DFT finished it. No distortion of lower symmetry was looked for, except any that an order of spins or orbitals brings, so the crystal may be unstable against one.", "The values with spin–orbit coupling rest on a further run, with no atom moved. All the others leave it out. In our tests on four compounds of Pb, formation energies lay 0.12 eV per atom below measured enthalpies on average without the coupling, and 0.03 below with it.", "The hull is built from a list of measured and predicted phases of these elements, in the same method. Most of those were relaxed by a learned potential and then loosely by DFT, which in a few left the potential's cell as it was.", "Without spin–orbit coupling, which lowers free atoms of Tl, Pb, Bi and Po, the cohesive energy is too high.", "A label such as I1 counts that element's sites, in the structure's order.", "The formation energy is relative to bcc Cs, fcc Pb, solid I₂ and Cl₂ molecules.", "Our list of phases has no other structure of this formula, so none was compared.", "Without spin–orbit coupling, the gap in r²SCAN+rVV10 of a halide of Tl or Pb is typically about 10% too narrow.", "With spin–orbit coupling a gap in r²SCAN+rVV10 is usually too narrow, so it needn't be nearer the real one than the gap without."], "values": {"formation_energy_eV_per_atom": -1.486, "energy_above_hull_meV_per_atom": 40, "cohesive_energy_eV_per_atom": 2.96, "band_gap_eV": 2.22, "gap_is_direct": true, "least_direct_gap_eV": 2.22, "density_g_per_cm3": 4.38, "volume_Å3_per_atom": 48.13, "magnetic_order": "none", "formation_energy_with_spin_orbit_eV_per_atom": -1.441, "band_gap_with_spin_orbit_eV": 1.47, "least_direct_gap_with_spin_orbit_eV": 1.47, "dimensions_of_bonding": 3, "is_polar": false, "nearest_neighbours_Å": {"Pb–Cl": 2.81, "Pb–I": 3.1, "Cs–I": 3.78}, "neighbours": {"Cs": "7 I (1 at 3.78, 2 at 3.88 and 4 at 4.22 Å) and 2 Cl at 4.09 Å", "Pb": "2 Cl at 2.81 Å (180° apart) and 4 I (2 at 3.10 and 2 at 3.22 Å) [PbCl₂I₄ octahedron]", "I1": "2 Pb at 3.10 Å (180° apart) and 4 Cs at 3.88 Å", "I2": "1 Pb at 3.22 Å and 5 Cs (1 at 3.78 and 4 at 4.22 Å)", "Cl": "2 Pb at 2.81 Å (180° apart) and 4 Cs at 4.09 Å"}, "lowest_mixture_of_other_formulas": [{"formula": "Cs2PbI2Cl2", "space_group": "I4/mmm", "share_of_atoms": 0.5, "formation_energy_eV_per_atom": -1.683, "structure_is_from": "the Materials Project"}, {"formula": "CsPbI3", "space_group": "Pnma", "share_of_atoms": 0.357, "formation_energy_eV_per_atom": -1.196, "structure_is_from": "the Materials Project"}, {"formula": "CsI", "space_group": "Pm-3m", "share_of_atoms": 0.143, "formation_energy_eV_per_atom": -1.802, "structure_is_from": "the Materials Project"}], "energy_above_that_mixture_meV_per_atom": 40}, "structure": {"cell": {"a": 5.626, "b": 6.191, "c": 19.344}, "sites": [["Cs", "4i", 0, 0, 0.3616], ["Pb", "2a", 0, 0, 0], ["I", "2d", 0.5, 0, 0.5], ["I", "4i", 0, 0, 0.1662], ["Cl", "2b", 0, 0.5, 0.5]], "relaxed_in": "r²SCAN+rVV10", "before_relaxation": {"source": "a calculated one from the Alexandria database", "space_group": "Immm", "cell": {"a": 5.733, "b": 6.34, "c": 19.77}, "sites": [["Cs", "4i", 0, 0, 0.3599], ["Pb", "2a", 0, 0, 0], ["I", "2d", 0.5, 0, 0.5], ["I", "4i", 0, 0, 0.1646], ["Cl", "2b", 0, 0.5, 0.5]]}}, "notes_on_the_results": {"notes": ["Through its 4 I and 2 Cl, Pb shares corners with 4 Pb (Pb–Cl/I–Pb 180°). That count leaves out Cs.", "No moments survive from a start with parallel spins.", "The band gap is direct, at the zone-boundary point k = (0.5, 0.5, 0). Here k is in the reciprocal axes of the conventional cell."], "on_the_method": {"known_error": "On compounds with a large volume per atom in our tests, it missed measured formation enthalpies by 0.06 eV per atom and volumes by 1.7% on average. Its competing phases and elements may have used any of our builds. Put on one zero, their energies agreed within 0.13 meV per atom in nine of ten, but about one magnetic run in fifty ended in another state."}}, "run_times": {"relaxation_and_ground_state": ["The learned potential PET-MAD, first guess at the structure, which DFT may not use (7 atoms): 10 s on 4 vCPUs (AMD EPYC).", "r²SCAN+rVV10 single point, 2 runs (7 atoms): 6 s (24 k-points) and 17 s (32 k-points, spin-polarised) on 4 vCPUs (Intel Xeon).", "r²SCAN+rVV10 relaxation (7 atoms, 32 k-points, 6 steps): 42 s on 4 vCPUs (Intel Xeon).", "r²SCAN+rVV10 relaxation (7 atoms, 144 k-points, 5 steps): 21 s on 16 vCPUs (Intel Xeon).", "r²SCAN+rVV10 single point with band energies, 2 runs (7 atoms, 32 k-points): 20 s (bands at 16 k-points) and 37 s (bands at 61 k-points) on 4 vCPUs (Intel Xeon).", "r²SCAN+rVV10+SOC single point with band energies, 2 runs (7 atoms, 24 k-points): 14 s (bands at 11 k-points) and 16 s (with a search for the band edges over many further k-points) on 16 vCPUs (Intel Xeon).", "Together these used 22 vCPU-minutes."]}}